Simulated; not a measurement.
{"formula": "TiNb3Fe8", "space_group": "R3m", "property": "Bader charges", "method": {"name": "r²SCAN, with Bader's analysis of the density", "program": "our DFT code", "known_error": "In our tests on over 100 crystals, our DFT code's and VASP's mean charges of an element differed by 0.01 e in the median, and by about 0.3 e at most, in perchlorates, where our DFT code's match a calculation with all the electrons."}, "notes": ["Sites are numbered by element in the order of the structure's list, and are given only where an element's atoms differ by 0.05 e or more.", "A Bader charge is not an oxidation state: in a salt it's usually smaller, and in an alloy it also counts how the atoms share the space.", "Our own script averages the atoms' charges, and gives any maximum of the density on a bond between two like atoms of a non-metal or metalloid to those atoms.", "Electrons between the atoms, as in an electride, count as an atom's unless the density has a maximum there.", "The remaining notes are on the crystal's structure and ground state.", "r²SCAN puts the magnetic metals Cr, Fe and Co too low in energy beside many of their compounds, so one that has been made can seem unstable, most of all where that element is among its competing phases.", "A non-collinear magnetic order, of which none was calculated, may be lower.", "r²SCAN can give a metal moments that are too large, or that the real one lacks, and can choose the wrong order."], "structure": {"cell": {"a": 4.86, "c": 23.848}, "sites": [["Ti", "3a", 0, 0, 0], ["Nb", "3a", 0, 0, 0.1254], ["Nb", "3a", 0, 0, 0.4997], ["Nb", "3a", 0, 0, 0.6245], ["Fe", "3a", 0, 0, 0.3124], ["Fe", "3a", 0, 0, 0.8125], ["Fe", "9b", 0.1663, 0.8337, 0.8964], ["Fe", "9b", 0.1667, 0.8333, 0.3951]], "relaxed_in": "r²SCAN", "starting_structure": "a guess, made by putting other elements into another crystal's structure, and relaxing or resizing it with learned potentials"}, "values": {"mean_charges_e": {"Ti": 1.32, "Nb": 0.81, "Fe": -0.47}, "charges_of_unlike_sites_e": {"Fe1": -0.54, "Fe2": -0.39, "Fe3": -0.45, "Fe4": -0.49}, "mean_basin_volumes_Å3": {"Ti": 10.6, "Nb": 15.2, "Fe": 13.3}}, "ground_state": {"method": "r²SCAN", "program": "our DFT code", "energy_above_hull_meV_per_atom": 10, "magnetic_order": "ferrimagnetic"}, "run_times": {"this_property": ["Our DFT code, r²SCAN single point with Bader charges (12 atoms, 784 k-points, spin-polarised): 72 s on 16 vCPUs (AMD EPYC)."]}}